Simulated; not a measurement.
{"formula": "Ti2Rh5Ir", "space_group": "Amm2", "property": "orbital make-up of the electronic states", "method": {"name": "r²SCAN, with Löwdin's projections of the states", "program": "our DFT code", "known_error": "In our tests on 61 crystals, our DFT code and VASP agreed within 0.05 eV on a centre and 1 point on a share nine times in ten, but another choice of orbitals often changes a share by 10 to 60% of itself, and typically moves a centre by 0.1 eV, or by 0.3 for an early metal's d and 0.7 for a metal's p."}, "notes": ["Our DFT code projects the states on free atoms' orbitals, made orthogonal by Löwdin's method, and our own script averages over energy, so counts and shares are approximate.", "A shell's centre is the mean energy of the middle 80% of its filled states, over all its element's atoms, and its marks are the means around their 10% and 90% points. Its count includes its share of the bonds, so a formally empty shell has one too.", "Energies are from the Fermi level, and states are counted down to −12 eV, or −17 for Ti 3d. A shell may have gaps between its marks, so its centre is a mean and needn't be a level. Weight in a distant band can pull a mark far out, and the centre too.", "Densities of states are of both spins, and are converged to about 5%, except beside narrow peaks and in dips. Those at the Fermi level are averaged over about 0.1 eV, so beside a steep edge they take in its tail.", "The rest of the states lies in shells that aren't named, such as most elements' outer s, or in no orbital, as between the atoms. Most metals' empty p shells aren't projected on, so their neighbours' counts and shares take in part of that weight.", "These states are calculated without spin–orbit coupling, which would split Ir 5d.", "The remaining notes are on the crystal's structure and ground state.", "The crystal lies 27 meV per atom above another structure of this formula, one from Alexandria in space group Pbam."], "values": {"filled_shells": {"Ti 3d": {"electrons_per_atom": 2.7, "centre_eV": -2.46, "lower_mark_eV": -5.1, "upper_mark_eV": -0.5}, "Rh 4d": {"electrons_per_atom": 8.2, "centre_eV": -2.97, "lower_mark_eV": -5.2, "upper_mark_eV": -0.9}, "Ir 5d": {"electrons_per_atom": 7.9, "centre_eV": -3.28, "lower_mark_eV": -5.3, "upper_mark_eV": -0.9}}, "states_at_the_fermi_level_per_eV_per_atom": 0.73, "mean_states_per_eV_per_atom_in_ranges_from_the_fermi_level": {"−1.5 to 0 eV": 1.08, "−0.3 to 0 eV": 0.78, "0 to 0.3 eV": 0.83, "0 to 1.5 eV": 0.65}, "shares_at_the_fermi_level_percent": {"Rh 4d": 50, "Ti 3d": 26, "Ir 5d": 9, "the rest": 15}, "states_at_the_fermi_level_per_eV_per_atom_of_its_element": {"Ti 3d": 0.75, "Rh 4d": 0.58, "Ir 5d": 0.53}}, "structure": {"cell": {"a": 4.346, "b": 5.455, "c": 9.48}, "sites": [["Ti", "2a", 0, 0, 0], ["Ti", "2b", 0.5, 0, 0.3348], ["Rh", "2a", 0, 0, 0.501], ["Rh", "4d", 0, 0.2494, 0.75], ["Rh", "4e", 0.5, 0.2486, 0.584], ["Ir", "2b", 0.5, 0, 0.8332]], "relaxed_in": "r²SCAN", "starting_structure": "a calculated one from the Open Quantum Materials Database"}, "ground_state": {"method": "r²SCAN", "program": "our DFT code", "energy_above_hull_meV_per_atom": 27, "magnetic_order": "none"}, "notes_on_the_results": {"notes": ["Within 1.5 eV of the Fermi level the density of states, per eV and atom and averaged over about 0.1 eV, is highest (1.48) at −0.85 eV. Within 1.5 eV of the Fermi level it is lowest (0.16) at +1.10 eV."]}, "run_times": {"this_property": ["Our DFT code, r²SCAN single point with density of states (8 atoms, 8×8×8 k-mesh, 2,940-point k-mesh for the density of states): 52 s on 16 vCPUs (Intel Xeon)."]}}